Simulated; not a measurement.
{"formula": "CrRu5Ir6", "space_group": "Cmmm", "property": "altermagnetism and spin splitting", "method": {"name": "r²SCAN", "program": "dft", "known_error": "Its classing of a given order agreed with a second analysis for all 137 antiferromagnets in our tests, so it is as sure as the calculated order and structure."}, "notes": ["In the calculated order, spins are parallel out to 3.81 Å, and opposed in all of the Cr–Cr pairs at 6.03 Å and in half at 7.62 Å. The real crystal's pattern can be another.", "The values leave out spin–orbit coupling.", "The remaining notes are on the crystal's structure and ground state.", "r²SCAN puts the magnetic metals Cr, Fe and Co too low in energy beside many of their compounds, so one that has been made can seem unstable, most of all where that element is among its competing phases.", "r²SCAN can give a metal moments that are too large, or that the real one lacks, and can choose the wrong order."], "values": {"is_altermagnet": false, "largest_spin_moment_within_a_sphere_μB": 2.48}, "structure": {"cell": {"a": 3.808, "b": 11.435, "c": 7.614}, "sites": [["Cr", "2a", 0, 0, 0], ["Ru", "2d", 0, 0, 0.5], ["Ru", "4i", 0, 0.3308, 0], ["Ru", "4j", 0, 0.3336, 0.5], ["Ir", "4l", 0, 0.5, 0.251], ["Ir", "8n", 0, 0.1661, 0.249]], "relaxed_in": "r²SCAN", "starting_structure": "a calculated one from the Alexandria database"}, "ground_state": {"method": "r²SCAN", "program": "dft", "energy_above_hull_meV_per_atom": 56, "magnetic_order": "antiferromagnetic"}, "notes_on_the_results": {"notes": ["It isn't an altermagnet, since a translation takes one spin's atoms to the other's, which makes the two spins' bands the same at every k-point. None of the orders that were searched is one."]}}